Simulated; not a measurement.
{"formula": "Co2Pt3Cu", "space_group": "P4/mmm", "property": "magnetic moments under pressure", "method": {"name": "r²SCAN, from cells of slightly less and more volume with the shape and atoms relaxed, at 0 K", "program": "dft", "known_error": "In our tests of r²SCAN on three strongly magnetic metals, the net moment's fall with pressure was within 12% of the measured one in two of them, but three times too small in YFe₂, and in 29 crystals whose d ln m/d ln V was 1 or more, another meta-GGA found no magnetic order in half, and typically differed by a factor of two in the rest."}, "notes": ["The values leave out spin–orbit coupling.", "The remaining notes are on the crystal's structure and ground state.", "r²SCAN puts the magnetic metals Cr, Fe and Co too low in energy beside many of their compounds, so one that has been made can seem unstable, most of all where that element is among its competing phases.", "r²SCAN can give a metal moments that are too large, or that the real one lacks, and can choose the wrong order."], "values": {"log_moment_slope_with_log_volume": 0.3, "hydrostatic_bulk_modulus_GPa": 224}, "structure": {"cell": {"a": 2.704, "c": 10.981}, "sites": [["Co", "2g", 0, 0, 0.1688], ["Pt", "1c", 0.5, 0.5, 0], ["Pt", "2h", 0.5, 0.5, 0.3316], ["Cu", "1b", 0, 0, 0.5]], "relaxed_in": "r²SCAN", "starting_structure": "a calculated one from the Alexandria database"}, "ground_state": {"method": "r²SCAN", "program": "dft", "energy_above_hull_meV_per_atom": 1, "magnetic_order": "ferromagnetic"}, "notes_on_the_results": {"notes": ["With 2% less and more volume (steps of 0.02 in ln V), and the shape and atoms relaxed, in the same magnetic order, the pressure changes by +4.71 and −4.24 GPa, which is a bulk modulus of 224 GPa. Each 1% of volume changes a by 0.28% and c by 0.43%.", "The integral of the spin density's size, which is 0.98 μB per atom, changes by −0.63% when squeezed and by +0.57% when stretched, so d ln m/d ln V is 0.30. The net moment changes by −0.027 and +0.024 μB per formula unit."]}, "run_times": {"this_property": ["r²SCAN relaxation in a fixed cell, 7 runs (6 atoms, 1,014 k-points, spin-polarised): from 11 s (1 step) to 14 s (2 steps) on 16 vCPUs (AMD EPYC), summing to 92 s."]}}